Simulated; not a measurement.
{"formula": "YMn3B2", "space_group": "P6/mmm", "property": "magnetic ground state among collinear orders", "method": {"name": "r²SCAN", "program": "dft", "known_error": "On metals of V to Ni other than oxides and halides in our tests, it told rightly whether a magnet has a net moment or is an antiferromagnet in 82 of 96, made strong magnets' net moments 14% too large on average, and gave moments to 13 of 22 that have no magnetic order. Its competing phases and elements may have used any of our builds. Put on one zero, their energies agreed within 0.13 meV per atom in nine of ten, but about one magnetic run in fifty ended in another state."}, "notes": ["The moments are spins alone, and a site's is that within a sphere whose radius is about 0.4 of its atom's shortest bond.", "Moments that are too large can reverse the polarisation's sign, as they do in iron.", "In our tests r²SCAN made most magnetic metals' net moments too large, a few by over half. A weak moment can be several times too large, and even a large one may not be real."], "caution": "Some of these results are doubtful; see the notes after them.", "values": {"magnetic_order": "ferromagnetic", "kind_of_order_is_decided_in_this_method": true, "net_moment_μB_per_formula_unit": 6.77, "magnetisation_T": 1.07, "site_moments_μB": {"Y": -0.21, "Mn": 2.39, "B": -0.24}, "spin_polarisation_at_fermi_level_percent": -53, "list_of_orders": [{"order": "parallel spins", "energy_meV_per_magnetic_atom": 0}, {"order": "spins opposed in 1/3 of the Mn–Mn pairs at 2.61 Å and none at 3.11 Å", "energy_meV_per_magnetic_atom": 51}, {"order": "spins opposed in none of the Mn–Mn pairs at 2.61 Å and half at 3.11 Å", "energy_meV_per_magnetic_atom": 54}, {"order": "spins opposed in 2/3 of the Mn–Mn pairs at 2.61 Å and none at 3.11 Å", "energy_meV_per_magnetic_atom": 71}]}, "structure": {"cell": {"a": 5.229, "c": 3.113}, "sites": [["Y", "1a", 0, 0, 0], ["Mn", "3g", 0.5, 0, 0.5], ["B", "2c", "1/3", "2/3", 0]], "relaxed_in": "r²SCAN", "starting_structure": "a calculated one from the Alexandria database"}, "ground_state": {"method": "r²SCAN", "program": "dft", "energy_above_hull_meV_per_atom": 59}, "notes_on_the_results": {"notes": ["By their coarse meshes of k-points, the list's energies can be several meV off.", "The polarisation is averaged over about 0.1 eV, and is negative since it favours the minority spin.", "This is the lowest state found from 15 collinear starts. The list's distances and energies, per Mn, are from rougher runs with fewer k-points, on the structure relaxed from parallel spins. With the two compared states relaxed and with the full k-points, the best other state lies 44 meV per Mn higher. The list leaves out further states, from +89 up."]}}